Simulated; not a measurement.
{"formula": "IrInGa2", "space_group": "Cmcm", "property": "plasma frequency and Fermi velocity", "method": {"name": "r²SCAN", "program": "The DFT code and BoltzTraP2 26.3.1", "known_error": "In our tests on 28 metals, its plasma frequencies missed the measured ones by 13% in the median and were mostly too high, most of all in the magnets Fe and FeSn, at 1.7 and 2.6 times the measured."}, "notes": ["BoltzTraP2 interpolated the bands from 684 irreducible k-points. The sums over the Fermi surface are at 300 K, without spin–orbit coupling. The plasma frequency is Drude's, unscreened. All electrons are taken to have one mean free path λ, which isn't calculated. Correlations that make electrons heavier are left out."], "structure": {"cell": {"a": 3.751, "b": 9.351, "c": 8.013}, "sites": [["Ir", "4c", 0, 0.2245, 0.25], ["In", "4c", 0, 0.9412, 0.25], ["Ga", "8f", 0, 0.3527, 0.5429]], "relaxed_in": "r²SCAN", "starting_structure": "a calculated one from the Alexandria database"}, "values": {"plasma_frequency_eV": 4.55, "rms_fermi_velocity_1e5_m_per_s": 6.95, "resistivity_times_mean_free_path_1e-16_ohm_m2": 17.7, "lowest_plasma_frequency_eV": 3.02, "highest_plasma_frequency_eV": 5.22, "resistivity_times_mean_free_path_along_best_axis_1e-16_ohm_m2": 13.6, "resistivity_times_mean_free_path_along_worst_axis_1e-16_ohm_m2": 35.9}, "ground_state": {"method": "r²SCAN", "program": "dft", "energy_above_hull_meV_per_atom": 29, "magnetic_order": "none"}, "notes_on_the_results": {"notes": ["The plasma frequency is 5.22 eV along c, 5.08 along a and 3.02 along b, with a root mean square of 4.55. On their own k-mesh, these sums have 0.29 states per eV and atom at the Fermi level.", "The resistivity times λ is 13.6 × 10⁻¹⁶ Ω m² along c, 14.8 along a and 35.9 along b, with a harmonic mean of 17.7."]}, "run_times": {"this_property": ["r²SCAN single point with band energies (8 atoms, 384 k-points, bands at 118 k-points): 23 s on 4 vCPUs (AMD EPYC).", "r²SCAN single point with band energies, 4 runs (8 atoms, 384 k-points): from 13 s (bands at 248 k-points) to 16 s (bands at 320 k-points) on 16 vCPUs (AMD EPYC), summing to 57 s.", "BoltzTraP2, band interpolation and Boltzmann transport, 3 runs (8 atoms, 4 bands): from 9 s (118 irreducible k-points) to 9 s (684 irreducible k-points) on 4 vCPUs (AMD EPYC), summing to 27 s.", "Together these used 19 vCPU-minutes."]}}